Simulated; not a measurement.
{"formula": "CaScGa2", "space_group": "Amm2", "property": "electric field gradients and quadrupole couplings", "method": {"name": "r²SCAN", "program": "dft", "known_error": "In our tests on 74 crystals, 83 quadrupole couplings of various elements lay typically 10% from the measured ones, and within 25% four times in five, though small ones can be far off."}, "notes": ["The gradients are for atoms at rest. Vzz is the tensor's principal value of largest size. A coupling is the size of eQVzz/h, for the isotope's tabulated quadrupole moment Q (Stone, IAEA, INDC(NDS)-0833, 2021). A site's number counts its element's sites in the structure's order."], "caution": "Some of these results are doubtful; see the notes after them.", "structure": {"cell": {"a": 4.069, "b": 4.139, "c": 10.836}, "sites": [["Ca", "2a", 0, 0, 0], ["Sc", "2b", 0.5, 0, 0.2774], ["Ga", "2a", 0, 0, 0.7231], ["Ga", "2b", 0.5, 0, 0.5796]], "relaxed_in": "r²SCAN", "starting_structure": "a calculated one from the Open Quantum Materials Database"}, "values": {"sites": {"Ca": {"Vzz_1e21_V_per_m2": -1.33, "asymmetry": 0.69, "isotope": "43Ca", "quadrupole_coupling_size_MHz": 1.31, "highest_NQR_line_MHz": 0.267}, "Sc": {"Vzz_1e21_V_per_m2": -1.0, "asymmetry": 0.59, "isotope": "45Sc", "quadrupole_coupling_size_MHz": 5.32, "highest_NQR_line_MHz": 1.1}, "Ga1": {"Vzz_1e21_V_per_m2": -0.78, "asymmetry": 0.62, "Vzz_axis": "along b", "isotope": "69Ga", "quadrupole_coupling_size_MHz": 3.21, "highest_NQR_line_MHz": 1.7}, "Ga2": {"Vzz_1e21_V_per_m2": -2.25, "asymmetry": 0.31, "Vzz_axis": "along c", "isotope": "69Ga", "quadrupole_coupling_size_MHz": 9.29, "highest_NQR_line_MHz": 4.72}}}, "ground_state": {"method": "r²SCAN", "program": "dft", "energy_above_hull_meV_per_atom": 70, "magnetic_order": "none"}, "notes_on_the_results": {"notes": ["By Löwdin's projections, Ga1's p orbital along the axis of Vzz holds 0.97 electrons, and the two across it 0.87 each on average; Ga2's p orbital along the axis of Vzz holds 0.95 electrons, and the two across it 0.83 each on average. These counts move charge from anions to cations, so they compare only between sites with like neighbours, and to about 0.03 electron. In our tests an imbalance of under 0.2 electron followed the gradient poorly.", "At Ca and Sc, a coarser mesh of k-points may change the gradient by up to a quarter, or by 0.04 × 10²¹ V/m² where it is small."]}, "run_times": {"this_property": ["r²SCAN single point with electric field gradients, 2 runs (4 atoms): 28 s (4,500 k-points) and 91 s (10,976 k-points) on 16 vCPUs (Intel Xeon).", "r²SCAN single point (4 atoms, 2,304 k-points): 55 s on 4 vCPUs (Intel Xeon).", "Together these used 35 vCPU-minutes."]}}